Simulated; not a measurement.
{"property": "XPS core-level shifts at a defect", "host": "bulk 2H-WSe₂", "formula": "WSe2", "space_group": "P6_3/mmc", "defect": "a vacancy of Se next to a vacancy of W", "symbol": "v_Se–v_W(0)", "charge": 0, "series": ["Core-level shifts of the host's atoms around native defects in bulk 2H-WSe₂"], "method": "Every value is calculated by DFT, and not measured, in the plane-wave PAW program VASP 6.6.1. The cell has 120 sites, on the measured lattice (Schutte et al., Journal of Solid State Chemistry, 1987, doi:10.1016/0022-4596(87)90057-0), with one mean-value k-point, a cutoff of 320 eV and the PAW files Se_GW and W_sv. The start is the lowest state of this charge in an earlier search of many sites, shapes and spins, in r²SCAN and HSE06. Its relaxation is in the meta-GGA r²SCAN, as a closed shell. That state's bonds, charges and core levels are used to choose at most three atoms, within 5.5 Å of the defect. On that structure, r²SCAN, the screened hybrid HSE06 and the GGA PBEsol give each one's binding energy as the difference of two total energies (ΔSCF), without and with a whole core hole. Its electron leaves the cell, the valence electrons relax, and the atoms and the other core electrons are held. The hole has no spin, and there is no spin–orbit coupling. Such an energy holds a constant of the PAW file, so only its shift is given, from a reference in the same supercell. Our own code aligns each cell with the perfect one by its far atoms' core levels, and takes out the potential of a charged defect's images, as Kumagai and Oba's point charges (Phys. Rev. B 89, 195205) in the crystal's calculated static permittivity. Bader charges are from critic2, with the smooth valence density summed in the whole density's basins, so they can differ from all-electron ones. The warm-ups start from neutral atoms' density, which in a charged cell draws a harmless warning from VASP's mixer (BRMIX).", "definitions": "A positive shift is to a higher binding energy. It's that between two peaks of one sample, with one Fermi level, in the limit of few defects. A defect that moves the Fermi level also moves all the peaks together, which isn't counted. A charged defect's own potential is counted, with no screening by free carriers or by a nearby defect of the other sign. The initial-state part is from the Kohn–Sham core level in the ground state, and the screening part is the rest, which is negative where the electrons screen the hole better than at the reference. The final state is the one that an SCF with a closed shell reached, and there are no satellites, widths or intensities. Few atoms lie beside a dilute defect, so a shift doesn't show that its peak could be seen. A small v is a vacancy.", "lab_check": "This method missed its lab check, whose mark was a mean miss of 25%. On 36 shifts of a host's atom with one or two known bonds changed, r²SCAN's mean miss was 0.63 eV, or 56% of the measured shifts' mean size (59% in HSE06 and 52% in PBEsol). Of the 34 that were measured at 0.3 eV or more, it gave 33 the right sign and 1 almost no shift, but it gave the smaller shift of Si–H in silicon the wrong sign. All are lines of O, C, Si, Ge or As, so no metal's line was checked, and none was measured at a lone defect in a bulk crystal. They are of the same bond at a surface, at an interface or in a film, where its strain, screening and charge differ. Our shift was too large in 13 of the 14 where our defect was charged (mostly O–H), and too small in 15 of the 22 where it was neutral. On 6 shifts between two forms of a guest, mostly in heavily doped or implanted samples, r²SCAN's mean miss was 2.55 eV (89%), with every sign right. Most of that miss is from two shifts in SiO₂ between forms of opposite charge, which it made about 2.5 times too large.", "known_error": "In our tests in r²SCAN, a cell about twice as large moved 35 shifts at 16 charged defects by a mean 0.02 eV (1.5% of their mean size) and at most 0.08, and 12 shifts at 6 neutral ones by a mean 0.04 eV (6%) and at most 0.15, at a deep defect in silicon. A cutoff of 600 eV with harder PAW files for the light elements moved 20 shifts by a mean 0.01 eV (0.7%). Like atoms' core levels in the perfect cells differ by up to 0.04 eV, and mostly by under 0.01, so a shift of under 0.1 eV means little. Searching 61 defects again, with three times the random moves, found a lower state at 7 of their 183 stable charges (4%).", "lines": [{"line": "W 4f", "atom": "W2", "which": "the W whose bonds the defect changes most, or one of several such, which is on or near a site of its own, 2.4 Å from the nearest part of the defect", "neighbours_in_r²SCAN": "5 Se at 2.41 to 2.59 Å and 1 W at 2.90 Å", "Bader_charge_in_r²SCAN_e": 1.02, "against": "the line of W in the perfect crystal", "shift_eV": {"r²SCAN": 0.03, "HSE06": 0.06, "PBEsol": 0.0}, "agreement_between_methods": "The three methods agree that it's within 0.1 eV of zero. They span 0.06 eV.", "parts_in_r²SCAN_eV": {"initial_state": 0.09, "screening": -0.06}, "alignment_and_images_included_in_r²SCAN_eV": -0.2, "reference_sites_in_r²SCAN": [{"neighbours": "6 Se at 2.52 Å", "Bader_charge_e": 1.08}]}, {"line": "Se 3d", "atom": "Se6", "which": "the Se whose bonds the defect changes most, or one of several such, which is on or near a site of its own, 2.6 Å from the nearest part of the defect", "neighbours_in_r²SCAN": "2 W at 2.49 to 2.50 Å and 1 Se at 3.14 Å", "Bader_charge_in_r²SCAN_e": -0.5, "against": "the line of Se in the perfect crystal", "shift_eV": {"r²SCAN": -0.96, "HSE06": -0.97, "PBEsol": -0.9}, "agreement_between_methods": "The three methods agree on the sign. They span 0.07 eV, or 7% of their mean size.", "parts_in_r²SCAN_eV": {"initial_state": -0.69, "screening": -0.27}, "alignment_and_images_included_in_r²SCAN_eV": -0.2, "reference_sites_in_r²SCAN": [{"neighbours": "3 W at 2.52 Å", "Bader_charge_e": -0.54}]}, {"line": "Se 3d", "atom": "Se13", "which": "of the Se at and around the defect, the one with the largest positive initial-state shift, which is on or near a site of its own, 3.2 Å from the nearest part of the defect", "neighbours_in_r²SCAN": "3 W at 2.45 to 2.56 Å", "Bader_charge_in_r²SCAN_e": -0.52, "against": "the line of Se in the perfect crystal", "shift_eV": {"r²SCAN": 0.23, "HSE06": 0.24, "PBEsol": 0.22}, "agreement_between_methods": "The three methods agree on the sign. They span 0.02 eV, or 9% of their mean size.", "parts_in_r²SCAN_eV": {"initial_state": 0.27, "screening": -0.04}, "alignment_and_images_included_in_r²SCAN_eV": -0.2, "reference_sites_in_r²SCAN": [{"neighbours": "3 W at 2.52 Å", "Bader_charge_e": -0.54}]}], "structure_in_r²SCAN": {"shape": "One Se lies between the sites, with 2 W at 2.41 Å. A 6-fold site of W is empty, 1.05 Å from the Se. A 3-fold site of Se is empty, 1.87 Å from the Se. A 3-fold site of Se is empty, 1.87 Å from the Se.", "largest_force_eV_per_Å": 0.03, "triplet_above_the_closed_shell_at_this_structure_and_k_point_eV": 0.35, "nearest_and_most_shifted_atoms": {"columns": "atom, x, y and z (Å from the defect's middle), Bader charge (e), and initial-state shift (eV; Se 3d and W 4f) from its own site in the perfect crystal, or for one of the defect's own atoms from its reference", "rows": ["Se1 0.141 -0.081 0.001 -0.43 +0.27", "W2 -0.801 2.133 0.000 +1.02 +0.09", "W3 -2.254 -0.371 0.001 +1.02 +0.09", "Se4 1.057 -2.576 -1.650 -0.49 -0.65", "Se5 1.056 -2.579 1.653 -0.50 -0.66", "Se6 2.771 0.397 -1.653 -0.50 -0.69", "Se7 2.771 0.396 1.653 -0.50 -0.68", "Se8 -2.150 -2.381 1.618 -0.56 +0.02", "Se9 -2.150 -2.381 -1.616 -0.56 +0.02", "Se10 0.995 3.069 -1.613 -0.56 +0.01", "Se11 0.996 3.070 1.612 -0.56 +0.01", "Se12 -2.236 3.135 1.721 -0.52 +0.27", "Se13 -2.237 3.134 -1.721 -0.52 +0.27", "Se14 -3.856 0.362 -1.718 -0.52 +0.26", "Se15 -3.857 0.363 1.718 -0.52 +0.26", "W16 -0.571 -3.523 0.002 +1.17 +0.14"]}, "primitive_cell_Å": ["3.2820 0.0000 0.0000", "-1.6410 2.8423 0.0000", "0.0000 0.0000 12.9600"], "supercell_matrix": [[0, -4, 0], [1, 0, 1], [-5, -3, 0]], "nearest_image_Å": 13.1}, "run_times": ["r²SCAN relaxation in VASP, with core levels and a triplet's single point (118 atoms): 340 s on 16 vCPUs (AMD EPYC).", "r²SCAN relaxation of the perfect cell in VASP, with core levels (120 atoms): 341 s on 16 vCPUs (AMD EPYC).", "r²SCAN single point in VASP, and its Bader charges in critic2, 2 runs (118 to 120 atoms): 173 to 183 s each on 16 vCPUs (AMD EPYC, Intel Xeon).", "r²SCAN single points without a core hole and with each, in VASP, from a semilocal warm-up, 3 runs (118 to 120 atoms): 311 to 868 s each on 16 vCPUs (AMD EPYC).", "HSE06 single point without a core hole, in VASP, from a semilocal warm-up, 2 runs (118 to 120 atoms): 856 to 1,001 s each on 16 vCPUs (AMD EPYC).", "HSE06 single point with a core hole, in VASP, from a semilocal warm-up, 5 runs (118 to 120 atoms): 890 to 1,077 s each on 16 vCPUs (AMD EPYC, Intel Xeon).", "PBEsol single points without a core hole and with each, in VASP, from a semilocal warm-up, 3 runs (118 to 120 atoms): 219 to 417 s each on 16 vCPUs (AMD EPYC, Intel Xeon).", "PBEsol single point without a core hole, in VASP, from a semilocal warm-up (120 atoms): 109 s on 16 vCPUs (AMD EPYC)."]}